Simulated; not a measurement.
{"formula": "AgRhO2", "space_group": "R-3m", "property": "core-level binding energy in X-ray photoemission", "of": {"line": "Rh 3d5/2"}, "method": {"name": "HSE06 without the valence electrons' spin–orbit coupling, with a core electron taken out of one atom in a supercell of 64 atoms, and the valence electrons relaxed (ΔSCF)", "program": "dft", "known_error": "In our tests without moments, this calculation in HSE06 put 15 measured lines of elements past Ti too low by 0.4 to 2.8 eV, so only differences between one element's crystals should be set against measurements."}, "notes": ["The hole leaves the supercell charged. The DFT code adds 0.21 eV for its periodic images, with the electrons' permittivity of 10.2 to 10.5 that it gives in r²SCAN.", "Counted from the valence band's top, an energy tells as much of that top as of the atom's charge, and a spectrum that is counted from the Fermi level would lie higher.", "The energies are the calculation's own, with no measured line to set their scale. In the supercell, the DFT code's search for a lower state of the electrons was off. Satellites, vibrations and surfaces are left out.", "The remaining notes are on the crystal's structure and ground state.", "r²SCAN puts Cu's and Ag's filled d levels too high, so such a compound's gap is typically 0.8 to 1.5 eV too narrow, and can close."], "structure": {"cell": {"a": 3.075, "c": 18.684}, "sites": [["Ag", "3a", 0, 0, 0], ["Rh", "3b", 0, 0, 0.5], ["O", "6c", 0, 0, 0.1126]], "relaxed_in": "r²SCAN", "starting_structure": "a calculated one from the Materials Project"}, "values": {"binding_energy_from_the_valence_band_top_eV": 306.24, "counted_from": "the valence band's top"}, "ground_state": {"method": "r²SCAN", "program": "dft", "energy_above_hull_meV_per_atom": 0, "magnetic_order": "none"}, "notes_on_the_results": {"notes": ["The same calculation in plain r²SCAN gives 308.45 eV. Part of that difference is the core's own, and alike in all of the element's crystals."]}, "run_times": {"this_property": ["HSE06 single point (4 atoms, 432 k-points): 10 s on 16 vCPUs (AMD EPYC).", "r²SCAN DFPT permittivity and Born charges with their ground state (4 atoms, 722 k-points, further k-points of its own for the field's response): 32 s on 4 vCPUs (AMD EPYC).", "pydefect, image-charge correction: 2 s on 4 vCPUs (AMD EPYC).", "HSE06 ΔSCF core-level binding energy from a ground state and a spin-polarised core-hole run (64 atoms, 3×3×3 k-mesh): 35 min on 32 vCPUs (AMD EPYC).", "r²SCAN single point (4 atoms, 432 k-points): 5 s on 4 vCPUs (AMD EPYC).", "r²SCAN ΔSCF core-level binding energy from a ground state and a spin-polarised core-hole run (64 atoms, 3×3×3 k-mesh): 96 s on 16 vCPUs (AMD EPYC).", "Together these used 19 vCPU-hours."]}}